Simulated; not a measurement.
{"film": "amorphous InGaZnO₄ (cooled at 270 K/ps)", "defect": "one added H", "series": "Added H atoms in amorphous InGaZnO₄ (cooled at 270 K/ps), from site to site", "method": "Plane-wave PAW DFT in our DFT code, at the one k-point (¼, ¼, ¼) and at the film's own fixed lattice. r²SCAN found the structures, with the middle of a smooth cutoff at 330 eV in the searches and then at 540 eV. HSE06, DD-PBE0 and HISS are single points at those structures, at 510 eV. DD-PBE0 has 1/ε∞ = 0.279 of exact exchange, by the film's calculated ε∞, and HISS is a double range-separated hybrid. An even number of electrons was relaxed without spin, and then tested for a lower magnetic state in r²SCAN, but in the hybrids only at saddles with a narrow gap. \"HSE06, relaxed\" is no single point, but has each structure converged again in HSE06. At each charge DFT relaxed starting structures about the site, and for a full shell that stayed there a learned potential proposed more. The lowest form at the site was taken, which needn't be the lowest in the cell. Where hops were searched, it then settled, step by step, into any lower minimum that it reaches with its electrons kept, either over less than 0.2 eV or, if that minimum is no hop away, by a way no higher than its lowest hop. Values are for the settled form unless they say otherwise. H was searched throughout one sphere, of radius 3.5 Å about an O, so its forms lie at different places. At +1 it's a hydroxyl. At −1 it was searched as H⁻ on metal, and separately as a hydroxyl beside two electrons that metals trap within 4.2 Å of the H, and a level takes the lower of those in each method unless it says otherwise. That second search mostly began by drawing two metals together as the O between them made way. It had no learned potential, hops or settling, so how fast its form arises is unknown, and charge 0 wasn't started from it. A hop moves an O or H by over 1.5 Å to another site, or changes what an H is bonded to. It keeps any trapped electrons at every minimum and saddle on its way, and in r²SCAN has a barrier back of at least 0.15 eV. Its barrier is r²SCAN's highest saddle over the start, with no zero-point energy or correction for images. Where it has several, those within 0.1 eV of that one were tested too, and some lower ones, as where its prefactor is large. Its rate adds the waiting time over any of them that lengthens the wait by a quarter or more in some method. An untested one may still be the slowest. A rate is along that one way, and counts no time in any minimum but the start. A hop's end may fall further. A single hop may be undone, so these aren't the activation energies of diffusion. Climbing-image nudged elastic bands (NEBs) ran towards the likeliest neighbouring minima. A saddle was sought at each hump, and any that converged was relaxed down both sides, until saddles, or NEBs with no hump, joined the two ends, or a few rounds had run. The lowest hops found are given, with each sort of end in turn. Rates are from harmonic transition-state theory with quantum modes and no thermal expansion, times Skodje and Truhlar's tunnelling factor for a parabolic barrier. A prefactor is one saddle's rate divided by exp(−barrier/kT), so it includes the zero-point energy, which the barrier leaves out. Every method's rate has r²SCAN's prefactor, in which any other mode within 15 cm⁻¹ of zero counts as 15. The modes are the whole cell's, at the lower cutoff. Structures and charges are r²SCAN's. In, Ga and Zn count as bonded to O within 2.65, 2.35 and 2.5 Å, and to H within 2.45, 2.2 and 2.25. A bond to O is broken or made if it passes that by 0.15 Å on both sides. Coordinates are in Å from the O, the vacant site, the H or the middle of two H.", "film's_making": "The film is modelled by 8 cubic, periodic and stoichiometric cells of 168 atoms, with no surface and no hydrogen of their own. A learned potential cooled each from a melt, at 270 K/ps from 1,900 to 700 K, at no pressure. r²SCAN relaxed the cells to zero pressure, though a cube keeps a shear stress of about 1 GPa, and aged them: it put a vacancy (neutral, and +2) or a proton at each O, or a hydride beside each metal atom, relaxed, undid that and relaxed again, and kept any form that was over 0.04 eV lower with no O–O or metal–metal bond. A wider search can still find lower ones. A sputtered or ALD film isn't made so, and its structure may differ.", "known_errors": "At 34 sites r²SCAN's search was repeated with twice the effort and another seed. Of their 50 lowest barriers, 37 stayed within 0.05 eV. The rest moved by a median of 24%, and three several-fold, mostly as the defect began in another form. At the full cutoff and with opposite finite differences, 12 hops' r²SCAN prefactors moved by 0.08 of a decade (root mean square; 20%), but the harmonic approximation itself wasn't tested. Converged again in cells eight times as large, in r²SCAN at the lower cutoff, 61 barriers moved by 0.10 eV (root mean square; 12% of their mean), and most where the defect rearranges the film widely. Nine more had saddles whose filled level lay over r²SCAN's conduction edge or within 0.3 eV of it, and at least four of those ionised. Even with their electrons kept at the defect, the nine fell by 25% on average (17% in HSE06 at those structures), and two by over 75%. At the same structures, 31 r²SCAN barriers differed in VASP by 0.05 eV (root mean square; 6%). Against the RPA at the same structures, 36 barriers of defects with H were on average 12% lower in r²SCAN, and 7 to 8% in HSE06 and DD-PBE0, while HISS's scattered by 12%. For 24 of bare vacancies, the root mean square difference was 5% in HSE06 and DD-PBE0, 10% in r²SCAN and 14% in HISS. ", "lab_check": "We found no measurement of single hops in a film, or of H⁻'s, so only H⁺'s long-range diffusion was tested. For H⁺ in crystalline In₂O₃, HSE06's diffusivity at 450 °C was 6 times the measured one, within our bar of 30 times, but its activation energy was 44% (0.21 eV) too high, which misses our bar of 25%. In amorphous InGaZnO₄, HSE06's diffusivity (a geometric mean of eight cells) was off from four measured ones by a factor of 12 (from the logarithms' root mean square), within the bar of 30, being about 12 times too low at 100 °C and 19 times too high at 400. Its activation energy was 54% (0.44 eV) over the slope through those four, which misses the bar of 25%, and the other methods' were 46 to 68% over. The search was widened after the first comparison, in which HSE06 had a factor of 14 and 61%. The four are from one study, by way of a later paper's figure, of films rich in H whose ratio we took to be 1:1:1, and don't lie on one line: deuterium's slope up to 200 °C is 0.89 eV, and H's from 300 °C is 1.29. In crystalline ZnO, where we set no bar as measured slopes disagree, HSE06's diffusivity at 300 °C was about 85 times two measured ones, which traps may lower. Models of films' anneals and transistors' drift that were built on like calculations have missed their tests against measurements.", "cell": {"atoms": "In24 Ga24 Zn24 O96", "side_Å": 12.91, "film's_density_g/cm³": 5.75}, "site": "cell 5, site 145, an O that was chosen at random, apart from its cell's others", "charges": [{"charge": "+1", "start": {"hydrogen_is": "a hydroxyl", "hydrogen": [{"nearest_O_Å": 0.975, "next_O_Å": 2.03, "between_those_O_Å": 2.85, "nearest_O's_metals": "In at 2.10 Å (5 O), Zn at 2.14 Å (4 O), Zn at 2.23 Å (4 O)", "Bader_charge_e": 0.6}]}, "search": "16 relaxations at neighbouring places, 48 NEBs and 56 saddles", "hops": [{"hop": "the proton moves to another O", "saddles_on_the_way": 2, "H_moves_Å": [1.3], "film's_change": {"furthest_move": "Zn by 1.27 Å", "move_over_0.5_Å": "2 Zn and 1 O", "bonds_broken": "2 Zn–O", "bonds_made": "2 Zn–O"}, "saddle": {"its_unstable_mode_moves_most": "H", "hydrogen": [{"nearest_O_Å": 1.165, "next_O_Å": 1.3, "between_those_O_Å": 2.46, "nearest_O's_metals": "Ga at 1.88 Å (4 O), Zn at 1.99 Å (4 O), Zn at 2.29 Å (4 O)", "Bader_charge_e": 0.63}], "atoms_within_3.5_Å_of_the_moving_H_xyz": "H 0.00 0.00 0.00; O 0.54 -0.75 0.71; O -0.59 0.84 -0.78; Zn -1.39 -1.78 0.03; In 1.09 1.89 -1.35; Zn 1.26 0.28 2.26; O -2.35 -0.60 1.14; Zn -1.04 0.00 -2.60; Ga 1.19 -2.48 1.07; Zn -1.54 2.72 -0.20; O 1.92 2.44 0.62; O -1.69 -1.85 -1.99; O 0.98 0.44 -3.01; O -0.32 -3.36 0.37", "imaginary_wavenumber_cm⁻¹": 723}, "end": {"hydrogen_is": "a hydroxyl", "hydrogen": [{"nearest_O_Å": 0.98, "next_O_Å": 1.97, "between_those_O_Å": 2.82, "nearest_O's_metals": "Ga at 1.89 Å (4 O), Zn at 1.99 Å (4 O)", "Bader_charge_e": 0.62}]}, "end_over_the_start_eV": {"r²SCAN": 0.12, "HSE06": 0.19, "DD-PBE0": 0.19, "HISS": 0.22, "HSE06, relaxed": 0.19}, "barrier_eV": {"r²SCAN": 0.3, "HSE06": 0.33, "DD-PBE0": 0.35, "HISS": 0.38, "HSE06, relaxed": 0.34}, "barrier's_range_across_methods": {"eV": 0.09, "percent_of_their_mean": 26}, "zero-point_change_eV": -0.14, "rates": {"100 °C": {"prefactor_THz": 250.0, "log10_of_the_rate_per_second": {"r²SCAN": 10.4, "HSE06": 9.9, "DD-PBE0": 9.7, "HISS": 9.2, "HSE06, relaxed": 9.8}, "range_in_decades": 1.2, "H's_rate_over_D's": 3.6}, "250 °C": {"prefactor_THz": 76.0, "log10_of_the_rate_per_second": {"r²SCAN": 11.0, "HSE06": 10.7, "DD-PBE0": 10.5, "HISS": 10.2, "HSE06, relaxed": 10.6}, "range_in_decades": 0.8, "H's_rate_over_D's": 2.6}, "400 °C": {"prefactor_THz": 41.0, "log10_of_the_rate_per_second": {"r²SCAN": 11.4, "HSE06": 11.1, "DD-PBE0": 11.0, "HISS": 10.7, "HSE06, relaxed": 11.1}, "range_in_decades": 0.7, "H's_rate_over_D's": 2.2}}}, {"hop": "the proton moves to another O", "saddles_on_the_way": 1, "H_moves_Å": [1.68], "film's_change": {"furthest_move": "Zn by 0.68 Å", "move_over_0.5_Å": "1 Zn and 1 In", "bonds_broken": "1 In–O", "bonds_made": "1 In–O, 1 Ga–O and 1 Zn–O"}, "saddle": {"its_unstable_mode_moves_most": "H", "hydrogen": [{"nearest_O_Å": 1.174, "next_O_Å": 1.3, "between_those_O_Å": 2.44, "nearest_O's_metals": "Ga at 1.90 Å (5 O), Zn at 2.03 Å (4 O), In at 2.25 Å (5 O)", "Bader_charge_e": 0.61}], "atoms_within_3.5_Å_of_the_moving_H_xyz": "H 0.00 0.00 0.00; O -0.61 -0.77 0.64; O 0.48 0.61 -1.05; Zn 0.51 -2.02 -0.50; Ga -2.24 -0.46 -0.28; Zn -0.49 2.35 -0.58; O -2.12 1.45 -0.21; O 2.24 -1.45 0.38; Zn 0.23 -0.27 -2.94; O -2.11 -0.26 -2.19; In 2.31 1.48 -1.56; In -0.82 -1.17 2.85; O -0.20 -2.16 -2.37; Zn 2.63 -0.20 1.93", "imaginary_wavenumber_cm⁻¹": 929}, "end": {"hydrogen_is": "a hydroxyl", "hydrogen": [{"nearest_O_Å": 0.977, "next_O_Å": 2.06, "between_those_O_Å": 2.6, "nearest_O's_metals": "Ga at 2.00 Å (5 O), Zn at 2.12 Å (5 O), In at 2.19 Å (5 O)", "Bader_charge_e": 0.6}]}, "end_over_the_start_eV": {"r²SCAN": 0.07, "HSE06": 0.06, "DD-PBE0": 0.06, "HISS": 0.1, "HSE06, relaxed": 0.06}, "barrier_eV": {"r²SCAN": 0.43, "HSE06": 0.47, "DD-PBE0": 0.5, "HISS": 0.64, "HSE06, relaxed": 0.48}, "barrier's_range_across_methods": {"eV": 0.2, "percent_of_their_mean": 40}, "zero-point_change_eV": -0.14, "rates": {"100 °C": {"prefactor_THz": 550.0, "log10_of_the_rate_per_second": {"r²SCAN": 8.9, "HSE06": 8.4, "DD-PBE0": 8.0, "HISS": 6.1, "HSE06, relaxed": 8.3}, "range_in_decades": 2.7, "H's_rate_over_D's": 4.5}, "250 °C": {"prefactor_THz": 140.0, "log10_of_the_rate_per_second": {"r²SCAN": 10.0, "HSE06": 9.7, "DD-PBE0": 9.3, "HISS": 8.0, "HSE06, relaxed": 9.5}, "range_in_decades": 2.0, "H's_rate_over_D's": 2.9}, "400 °C": {"prefactor_THz": 71.0, "log10_of_the_rate_per_second": {"r²SCAN": 10.6, "HSE06": 10.4, "DD-PBE0": 10.1, "HISS": 9.1, "HSE06, relaxed": 10.3}, "range_in_decades": 1.5, "H's_rate_over_D's": 2.4}}}, {"hop": "the proton moves to another O", "saddles_on_the_way": 2, "H_moves_Å": [2.44], "film's_change": {"furthest_move": "O by 0.90 Å", "move_over_0.5_Å": "1 O, 1 Zn, 1 In and 1 Ga", "bonds_broken": "1 In–O and 1 Zn–O", "bonds_made": "1 In–O, 1 Ga–O and 1 Zn–O"}, "saddle": {"its_unstable_mode_moves_most": "H", "hydrogen": [{"nearest_O_Å": 1.103, "next_O_Å": 1.37, "between_those_O_Å": 2.47, "nearest_O's_metals": "Zn at 1.89 Å (3 O), Ga at 2.03 Å (5 O), Zn at 2.14 Å (4 O)", "Bader_charge_e": 0.62}], "atoms_within_3.5_Å_of_the_moving_H_xyz": "H 0.00 0.00 0.00; O -0.91 0.50 0.39; O 1.08 -0.48 -0.69; Zn 0.10 2.06 0.02; Ga -1.76 -1.35 0.31; O -0.40 -1.97 1.35; O -1.72 -1.10 -1.56; Zn 1.03 -2.42 0.10; Zn 0.82 -1.22 -2.53; In 2.81 0.61 -1.01; Zn -1.97 1.61 1.87; O 1.70 2.55 -0.83; O -0.44 2.91 1.69", "imaginary_wavenumber_cm⁻¹": 264}, "end": {"hydrogen_is": "a hydroxyl", "hydrogen": [{"nearest_O_Å": 0.977, "next_O_Å": 2.11, "between_those_O_Å": 2.99, "nearest_O's_metals": "Zn at 1.98 Å (4 O), Ga at 2.00 Å (5 O), Zn at 2.09 Å (4 O)", "Bader_charge_e": 0.59}]}, "end_over_the_start_eV": {"r²SCAN": -0.2, "HSE06": -0.24, "DD-PBE0": -0.24, "HISS": -0.16, "HSE06, relaxed": -0.24}, "barrier_eV": {"r²SCAN": 0.46, "HSE06": 0.42, "DD-PBE0": 0.43, "HISS": 0.46, "HSE06, relaxed": 0.42}, "barrier's_range_across_methods": {"eV": 0.04, "percent_of_their_mean": 9}, "zero-point_change_eV": -0.1, "rates": {"100 °C": {"prefactor_THz": 90.0, "log10_of_the_rate_per_second": {"r²SCAN": 7.8, "HSE06": 8.3, "DD-PBE0": 8.2, "HISS": 7.7, "HSE06, relaxed": 8.2}, "range_in_decades": 0.5, "H's_rate_over_D's": 2.5}, "250 °C": {"prefactor_THz": 37.0, "log10_of_the_rate_per_second": {"r²SCAN": 9.2, "HSE06": 9.5, "DD-PBE0": 9.4, "HISS": 9.1, "HSE06, relaxed": 9.5}, "range_in_decades": 0.4, "H's_rate_over_D's": 2.0}, "400 °C": {"prefactor_THz": 23.0, "log10_of_the_rate_per_second": {"r²SCAN": 9.9, "HSE06": 10.2, "DD-PBE0": 10.1, "HISS": 9.9, "HSE06, relaxed": 10.2}, "range_in_decades": 0.3, "H's_rate_over_D's": 1.7}}}]}, {"charge": "−1", "start": {"hydrogen_is": "H on metal", "hydrogen": [{"nearest_O_Å": 2.584, "its_metals": "Zn at 1.64 Å (3 O), In at 2.06 Å (5 O)", "Bader_charge_e": -0.48}]}, "search": "41 relaxations at neighbouring places, 26 NEBs and 35 saddles", "ionising": "It can give electrons to the conduction band, as it becomes a hydroxyl. In r²SCAN the lowest such way found has its top 1.93 eV over the start. That is only an upper bound, and has no rate, since the band lies well over its true edge at this k-point.", "hops": [{"hop": "H moves among the metals", "saddles_on_the_way": 3, "H_moves_Å": [3.6], "film's_change": {"furthest_move": "O by 1.45 Å", "move_over_0.5_Å": "4 O, 2 Zn, 1 Ga and 1 In", "bonds_broken": "2 Zn–O", "bonds_made": "1 In–O, 1 Ga–O and 3 Zn–O"}, "saddle": {"its_unstable_mode_moves_most": "H", "hydrogen": [{"nearest_O_Å": 2.47, "its_metals": "Ga at 1.84 Å (4 O), In at 2.29 Å (5 O)", "Bader_charge_e": -0.48}], "atoms_within_3.5_Å_of_the_moving_H_xyz": "H 0.00 0.00 0.00; Ga -0.17 -0.32 -1.80; In 0.50 0.57 2.16; O -1.72 -1.28 -1.22; O 1.68 0.24 -2.01; Zn -2.48 -0.79 0.45; O 2.48 0.86 1.24; O -0.85 1.27 -2.53; O 0.78 -1.49 2.47; O 0.98 2.89 -0.34; O -1.67 2.62 0.19; O -1.49 0.50 2.84; Zn 1.29 -2.96 0.80; O 2.79 -1.87 0.08; Ga 0.16 2.70 -2.00", "imaginary_wavenumber_cm⁻¹": 98}, "end": {"hydrogen_is": "H on metal", "hydrogen": [{"nearest_O_Å": 2.674, "its_metals": "Zn at 1.71 Å (3 O), In at 1.94 Å (5 O)", "Bader_charge_e": -0.46}]}, "end_over_the_start_eV": {"r²SCAN": 0.27, "HSE06": 0.36, "DD-PBE0": 0.39, "HISS": 0.51, "HSE06, relaxed": 0.35}, "barrier_eV": {"r²SCAN": 0.79, "HSE06": 0.87, "DD-PBE0": 0.89, "HISS": 1.01, "HSE06, relaxed": 0.87}, "barrier's_range_across_methods": {"eV": 0.22, "percent_of_their_mean": 25}, "zero-point_change_eV": -0.09, "rates": {"100 °C": {"prefactor_THz": 780.0, "log10_of_the_rate_per_second": {"r²SCAN": 4.3, "HSE06": 3.2, "DD-PBE0": 2.8, "HISS": 1.2, "HSE06, relaxed": 3.1}, "range_in_decades": 3.0, "H's_rate_over_D's": 1.4}, "250 °C": {"prefactor_THz": 520.0, "log10_of_the_rate_per_second": {"r²SCAN": 7.1, "HSE06": 6.4, "DD-PBE0": 6.1, "HISS": 5.0, "HSE06, relaxed": 6.3}, "range_in_decades": 2.1, "H's_rate_over_D's": 1.2}, "400 °C": {"prefactor_THz": 430.0, "log10_of_the_rate_per_second": {"r²SCAN": 8.7, "HSE06": 8.2, "DD-PBE0": 7.9, "HISS": 7.1, "HSE06, relaxed": 8.1}, "range_in_decades": 1.7, "H's_rate_over_D's": 1.2}}}, {"hop": "from H on metal to a hydroxyl", "saddles_on_the_way": 1, "H_moves_Å": [1.75], "film's_change": {"furthest_move": "O by 0.37 Å"}, "saddle": {"its_unstable_mode_moves_most": "H", "hydrogen": [{"nearest_O_Å": 1.301, "next_O_Å": 2.7, "between_those_O_Å": 2.95, "nearest_O's_metals": "Ga at 1.92 Å (4 O), Zn at 1.99 Å (4 O), In at 2.23 Å (6 O)", "its_metals": "Zn at 1.88 Å (3 O), Ga at 2.19 Å (4 O)", "Bader_charge_e": 0.06}], "atoms_within_3.5_Å_of_the_moving_H_xyz": "H 0.00 0.00 0.00; O -0.96 0.87 -0.11; Zn 1.42 -0.85 0.88; Ga 0.35 1.87 -1.08; In 1.11 -0.93 -2.20; O -1.07 -1.28 -2.12; Zn -1.75 1.35 1.65; Ga -1.14 -2.47 -0.74; O 0.55 -1.10 2.56; O 0.52 1.10 -2.71; In -2.76 0.18 -1.25; O -0.07 -3.09 0.62; O -2.74 -1.76 -0.01; O 2.09 2.44 -0.78; O -2.01 -0.10 2.86", "imaginary_wavenumber_cm⁻¹": 1328}, "end": {"hydrogen_is": "a hydroxyl", "hydrogen": [{"nearest_O_Å": 0.983, "next_O_Å": 2.51, "between_those_O_Å": 3.34, "nearest_O's_metals": "Zn at 2.04 Å (4 O), Ga at 2.04 Å (4 O), In at 2.26 Å (6 O)", "Bader_charge_e": 0.56}], "trapped_electrons": {"of_the_highest_filled_level": "Zn with 3 O has 15% (and gains 0.45 e), In with 5 O has 10% (and gains 0.33 e), Ga with 4 O has 6% (and gains 0.19 e)", "closest_of_those_metals": "In–Ga at 2.97 Å, against 3.25 in the perfect film"}}, "end_over_the_start_eV": {"r²SCAN": 0.93, "HSE06": 0.95, "DD-PBE0": 1.02, "HISS": 1.3, "HSE06, relaxed": 0.94}, "barrier_eV": {"r²SCAN": 1.29, "HSE06": 1.38, "DD-PBE0": 1.45, "HISS": 1.73, "HSE06, relaxed": 1.39}, "barrier's_range_across_methods": {"eV": 0.44, "percent_of_their_mean": 30}, "zero-point_change_eV": -0.1, "rates": {"100 °C": {"prefactor_THz": 1300.0, "log10_of_the_rate_per_second": {"HSE06": -3.6, "DD-PBE0": -4.5, "HISS": -8.2, "HSE06, relaxed": -3.6}, "range_in_decades": 4.6, "H's_rate_over_D's": 3.8}, "250 °C": {"prefactor_THz": 380.0, "log10_of_the_rate_per_second": {"HSE06": 1.3, "DD-PBE0": 0.6, "HISS": -2.0, "HSE06, relaxed": 1.2}, "range_in_decades": 3.3, "H's_rate_over_D's": 2.2}, "400 °C": {"prefactor_THz": 230.0, "log10_of_the_rate_per_second": {"HSE06": 4.0, "DD-PBE0": 3.5, "HISS": 1.4, "HSE06, relaxed": 4.0}, "range_in_decades": 2.6, "H's_rate_over_D's": 1.8}}, "notes": ["At the saddle, in r²SCAN, the highest filled level lies over the conduction edge or within 0.3 eV of it, so in a larger cell the band may take its electrons.", "At the end, in r²SCAN, the highest filled level lies over the conduction edge or within 0.3 eV of it, so in a larger cell the band may take its electrons."]}]}], "note_on_the_runs": "A run of rough relaxations has up to four, with the time of all and the steps of the longest.", "run_times": ["rough r²SCAN relaxations of a search, in our DFT code, 17 runs (169 atoms): 119 to 549 s each on 8 vCPUs (AMD EPYC, Intel Xeon).", "rough r²SCAN bands, with their saddles and descents, in our DFT code, 74 runs (169 atoms): 136 to 2,861 s each on 8 vCPUs (AMD EPYC, Intel Xeon).", "r²SCAN saddle search and single point, in our DFT code, 6 runs (169 atoms): 248 to 653 s each on 8 vCPUs (AMD EPYC, Intel Xeon).", "single points in HSE06, DD-PBE0, HISS, with the search for lower states, in our DFT code, 3 runs (169 atoms): 47 to 69 s each on one H100.", "HSE06 saddle search and single point, in our DFT code, 2 runs (169 atoms): 32 to 41 s each on one H100.", "r²SCAN relaxation and single point, in our DFT code, 5 runs (169 atoms): 220 to 389 s each on 8 vCPUs (AMD EPYC, Intel Xeon).", "HSE06 relaxation and single point, in our DFT code (169 atoms): 25 s on one H100.", "the whole cell's rough r²SCAN force constants, by finite differences, in our DFT code, 3 runs (169 atoms): 205 to 274 s each on one H100.", "single points in HSE06, DD-PBE0, HISS, with the search for lower states, in our DFT code, 7 runs (169 atoms): 39 to 52 s each on one H200.", "HSE06 relaxation and single point, in our DFT code, 4 runs (169 atoms): 20 to 37 s each on one H200.", "HSE06 saddle search and single point, in our DFT code, 3 runs (169 atoms): 27 to 43 s each on one H200.", "the whole cell's rough r²SCAN force constants, by finite differences, in our DFT code, 4 runs (169 atoms): 189 to 284 s each on one H200."]}